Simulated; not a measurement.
{"formula": "YCd4O(BO3)3", "space_group": "Cm", "property": "each d shell's own U and V, and the gap and moments with them", "method": {"name": "linear response for U and V in r²SCAN, starting from the crystal as relaxed in r²SCAN", "program": "dft", "settings": {"element": "Y"}, "run_in": "r²SCAN+U+V", "as_run": ["The DFT code calculated U and V by linear response in r²SCAN, without spin and with no atom moved, and repeated that until they were self-consistent."], "by_quantity": ["band gap: r²SCAN with its own U and V"], "in_general": "U, the repulsion within a d shell, and V, that with the ligands' p shells, come from their occupations' response to shifted levels, self-consistently in r²SCAN, on the ground state's structure and magnetic order. A U belongs to its functional and orbitals, here the 2+ ions'. Gaps missed measured ones by 0.4 eV on average in chlorides, bromides and chalcogenides, and 1 in oxides. MnF₂'s is over 3 eV too narrow. The DFT code calculates the states, their responses and each U and V. Our own scripts take means, gaps and orbitals' shares from its outputs, and the middle of any V that it gives only as a range.", "caveats": ["U and V are calculated, but the orbitals on which they act were chosen here partly for giving gaps nearer to some measured ones, perhaps including this crystal's."]}, "notes": ["The DFT code calculated U and V by linear response in r²SCAN, without spin and with no atom moved, and repeated that until they were self-consistent."], "structure": {"cell": {"a": 7.924, "b": 15.726, "c": 3.491, "beta": 99.99}, "sites": [["Y", "2a", 0.0006, 0, -0.0041], ["Cd", "4b", 0.1401, 0.3882, 0.3351], ["Cd", "4b", 0.2615, 0.184, 0.6337], ["B", "2a", 0.3693, 0, 0.7062], ["B", "4b", 0.4513, 0.3039, 0.0868], ["O", "2a", 0.195, 0, 0.5832], ["O", "2a", 0.8236, 0, 0.4231], ["O", "4b", 0.0879, 0.1417, 0.0681], ["O", "4b", 0.2901, 0.324, 0.8919], ["O", "4b", 0.4556, 0.0763, 0.7671], ["O", "4b", 0.476, 0.2323, 0.3129]], "relaxed_in": "r²SCAN", "starting_structure": "a measured one from the Crystallography Open Database"}, "values": {"mean_U_by_linear_response_in_r²SCAN_in_eV": 2.86, "mean_V_to_the_ligands_by_linear_response_in_r²SCAN_in_eV": 0.87, "band_gap_by_r²SCAN+U+V_in_eV": 2.66, "band_gap_by_r²SCAN+U_with_its_own_U_and_no_V_in_eV": 2.65, "largest_moment_of_an_atom_by_r²SCAN+U+V_in_μB": 0}, "notes_on_the_results": {"notes": ["U: Y 2.86 eV. V: Y–O 1.04 eV at 2.22 Å and 0.74 eV at 2.33 Å, with 0.84 eV at lengths between. The Y–O bonds of 2.23 to 2.34 Å take the V of those of 2.22 to 2.28 Å, here and in the mean, since they join the same two atoms of the cell.", "Raising the d levels of one Y atom drives electrons out of its shell at 0.154 per eV with the potential held, and at 0.111 once the other electrons have responded. U is roughly the difference of those two rates' reciprocals.", "Occupations of the natural d orbitals, out of 1: Y, 1.14 electrons, 0.18, 0.15, 0.08 × 3 of each spin.", "Band gap: U and V give 2.66 eV, the same U alone gives 2.65 eV, and plain r²SCAN gives 2.66 eV.", "Within 0.3 eV of the k-mesh's band edges, the valence band is 91% O p, and the conduction band 5% O p and 94% other orbitals. Here d is counted on the 2+ ions' orbitals, and the other orbitals are all the rest, such as s bands and the other cations' empty shells."]}, "run_times": {"this_calculation": ["r²SCAN+U+V self-consistent Hubbard parameters by DFPT with ground states and bands (18 atoms, 10 k-points, 10-point q-mesh): 23 min on 16 vCPUs (Intel Xeon)."]}}